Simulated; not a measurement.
{"formula": "Ca5Ga2Sb6", "space_group": "Pbam", "property": "self-trapping of a carrier as a small polaron", "of": {"carrier": "hole"}, "method": {"name": "r²SCAN+rVV10 supercell at one k-point, searched from several distortions in PBEsol, with the carrier's self-interaction avoided by taking its energy from an orbital of the distorted, neutral cell and its forces from a run with a twentieth of it, and corrected for the cell's size", "program": "VASP 6.6.1, with our DFT code for the permittivities, and pydefect 0.10.1 for the correction", "known_error": "In 34 cases in oxides and halides, of which only three were free holes, it agreed with measurement on whether a carrier traps itself."}, "notes": ["The values leave out spin–orbit coupling.", "The remaining notes are on the crystal's structure and ground state.", "The ground state's band edges weren't searched for again with spin–orbit coupling, so its gap with that may be too wide. The ground state's two gaps alone don't show whether spin–orbit coupling has inverted the bands."], "caution": "Some of these results are doubtful; see the notes after them.", "values": {"trapping_energy_eV": null}, "structure": {"cell": {"a": 12.056, "b": 13.959, "c": 4.439}, "sites": [["Ca", "2a", 0, 0, 0], ["Ca", "4g", 0.0914, 0.2475, 0], ["Ca", "4g", 0.1726, 0.516, 0], ["Ga", "4h", 0.1704, 0.7113, 0.5], ["Sb", "4g", 0.1624, 0.8219, 0], ["Sb", "4h", 0.0242, 0.4002, 0.5], ["Sb", "4h", 0.1553, 0.0922, 0.5]], "relaxed_in": "r²SCAN+rVV10", "starting_structure": "a calculated one from the Materials Project"}, "ground_state": {"method": "r²SCAN+rVV10", "program": "our DFT code", "energy_above_hull_meV_per_atom": 0, "magnetic_order": "none"}, "notes_on_the_results": {"notes": ["The supercell has 78 atoms, and its images lie 12.1 Å apart. In that cell, at one mean-value k-point, away from Γ, VASP relaxed five starting distortions with PBEsol. In r²SCAN+rVV10, at that k-point, the undistorted cell's highest filled orbital is 76% on Sb, 17% on Ca and 7% on Ga, counting only what lies within spheres about the atoms. The hole's level is the energy of the highest filled orbital of the distorted, neutral cell.", "Self-trapping energy: not settled, since from one starting structure its level reached the other band edge, which a semilocal gap puts too near, and the method can't follow it there.", "No starting structure that finished left the hole localised.", "The remaining notes are on the crystal's structure and ground state.", "In r²SCAN+rVV10, a gap as narrow as this crystal's is often half the real one, or less."]}, "run_times": {"this_property": ["Our DFT code, r²SCAN single point (26 atoms, 12 k-points): 32 s on 4 vCPUs (AMD EPYC).", "Our DFT code, r²SCAN single point (26 atoms, 81 k-points): 24 s on 16 vCPUs (AMD EPYC).", "Our DFT code, r²SCAN single point with band energies, 4 runs (26 atoms, 40 k-points): from 21 s (bands at 7 k-points) to 43 s (bands at 71 k-points) on 16 vCPUs (AMD EPYC), summing to 1.8 min.", "Our DFT code, r²SCAN DFPT permittivity and Born charges with their ground state (26 atoms, 12 k-points): 11 min on 16 vCPUs (AMD EPYC).", "Our DFT code, r²SCAN DFPT Γ-point phonons with their ground state (26 atoms, 12 k-points): 43 min on 16 vCPUs (AMD EPYC)."]}}